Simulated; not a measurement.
{"series": "Ions by the loss of I from SiFClₙI, in the gas", "what_changes": "the number of Cl ligands, n", "about": "These values are gathered from the members' own records, and the series may have further members that aren't given here. A pair of members is compared in the methods that have both. The methods disagree on it if two put it in opposite orders, each by more than any stated margin, and it's otherwise too close to tell if one is within that margin. Signs are counted likewise. A percentage is null where the mean size is within the margin. Agreement between methods doesn't show that they're right.", "quantities": [{"quantity": "the threshold at 0 K of dissociative attachment, with the electron on what is lost, in eV", "methods_and_checks": ["A threshold is the least energy that an electron has to bring for the parts at rest, with no barrier or resonance calculated, and a negative one means that the step gives out energy. Single points in PySCF, in a triple-zeta basis with diffuse functions (quadruple zeta for CCSD(T)), on ωB97X-D3(BJ) structures, with a shared spin–orbit shift and, unless the value is vertical, zero-point energy. A member may never have been made. Each ion has the lowest form that any start reached. Other isomers weren't searched for, and may lie lower. Thresholds of attachment aren't checked against measurements."], "members": [{"member": "e⁻ + SiFI → SiF + I⁻", "ωB97M-V": 0.15, "PBE0-D3(BJ)": 0.15, "r²SCAN-D4": 0.13, "B2GP-PLYP-D3(BJ)": 0.15, "CCSD(T)": 0.08}, {"member": "e⁻ + SiFClI → SiFCl + I⁻", "ωB97M-V": -1.86, "PBE0-D3(BJ)": -1.45, "r²SCAN-D4": -1.38, "B2GP-PLYP-D3(BJ)": -1.58, "CCSD(T)": -1.74}, {"member": "e⁻ + SiFCl2I → SiFCl2 + I⁻", "ωB97M-V": 0.26, "PBE0-D3(BJ)": 0.19, "r²SCAN-D4": 0.08, "B2GP-PLYP-D3(BJ)": 0.26, "CCSD(T)": 0.23}], "agreement": {"margin": 0.05, "all methods": {"on_each_member's_sign": {"agree": 3, "disagree": 0}, "on_each_pair's_order": {"agree": 2, "disagree": 0, "too_close_to_tell": 1}}, "PBE0-D3(BJ) against ωB97M-V": {"on_each_member's_sign": {"agree": 3, "disagree": 0}, "on_each_pair's_order": {"agree": 2, "disagree": 0, "too_close_to_tell": 1}, "mean_difference": 0.113, "mean_absolute_difference_as_percent_of_the_mean_size": 21.1, "mean_absolute_difference_in_changes_between_members_as_percent_of_their_mean_size": 22.6}, "r²SCAN-D4 against ωB97M-V": {"on_each_member's_sign": {"agree": 3, "disagree": 0}, "on_each_pair's_order": {"agree": 2, "disagree": 0, "too_close_to_tell": 1}, "mean_difference": 0.0933, "mean_absolute_difference_as_percent_of_the_mean_size": 30.0, "mean_absolute_difference_in_changes_between_members_as_percent_of_their_mean_size": 31.1}, "B2GP-PLYP-D3(BJ) against ωB97M-V": {"on_each_member's_sign": {"agree": 3, "disagree": 0}, "on_each_pair's_order": {"agree": 3, "disagree": 0}, "mean_difference": 0.0933, "mean_absolute_difference_as_percent_of_the_mean_size": 12.3, "mean_absolute_difference_in_changes_between_members_as_percent_of_their_mean_size": 13.2}, "CCSD(T) against ωB97M-V": {"on_each_member's_sign": {"agree": 3, "disagree": 0}, "on_each_pair's_order": {"agree": 3, "disagree": 0}, "mean_difference": 0.00667, "mean_absolute_difference_as_percent_of_the_mean_size": 9.7, "mean_absolute_difference_in_changes_between_members_as_percent_of_their_mean_size": 9.0}}}, {"quantity": "the threshold at 0 K of dissociative ionisation, in eV", "methods_and_checks": ["A threshold is the least energy that an electron has to bring for the parts at rest, with no barrier or resonance calculated, and a negative one means that the step gives out energy. Single points in PySCF, in a triple-zeta basis with diffuse functions (quadruple zeta for CCSD(T)), on ωB97X-D3(BJ) structures, with a shared spin–orbit shift and, unless the value is vertical, zero-point energy. A member may never have been made. Each ion has the lowest form that any start reached. Other isomers weren't searched for, and may lie lower. The check that follows covers only the members that are marked as within it. On 16 measured thresholds of dissociative ionisation (of halomethanes, three hydrides and three carbonyls), ωB97M-V is off by a mean of 0.25 eV (2.1%), which passes the limit of 3% that was set beforehand, as do its trends."], "members": [{"member": "e⁻ + SiFI → SiF⁺ + I + 2 e⁻", "ωB97M-V": 10.24, "PBE0-D3(BJ)": 10.65, "r²SCAN-D4": 10.7, "B2GP-PLYP-D3(BJ)": 10.4, "CCSD(T)": 10.38}, {"member": "e⁻ + SiFClI → SiFCl⁺ + I + 2 e⁻", "ωB97M-V": 11.18, "PBE0-D3(BJ)": 11.48, "r²SCAN-D4": 11.44, "B2GP-PLYP-D3(BJ)": 11.33, "CCSD(T)": 11.31}, {"member": "e⁻ + SiFCl2I → SiFCl2⁺ + I + 2 e⁻", "ωB97M-V": 11.23, "PBE0-D3(BJ)": 11.41, "r²SCAN-D4": 11.36, "B2GP-PLYP-D3(BJ)": 11.3, "CCSD(T)": 11.29}], "agreement": {"margin": 0.05, "all methods": {"on_each_member's_sign": {"agree": 3, "disagree": 0}, "on_each_pair's_order": {"agree": 2, "disagree": 0, "too_close_to_tell": 1}}, "PBE0-D3(BJ) against ωB97M-V": {"on_each_member's_sign": {"agree": 3, "disagree": 0}, "on_each_pair's_order": {"agree": 2, "disagree": 0, "too_close_to_tell": 1}, "mean_difference": 0.297, "mean_absolute_difference_as_percent_of_the_mean_size": 2.7, "mean_absolute_difference_in_changes_between_members_as_percent_of_their_mean_size": 23.2}, "r²SCAN-D4 against ωB97M-V": {"on_each_member's_sign": {"agree": 3, "disagree": 0}, "on_each_pair's_order": {"agree": 2, "disagree": 0, "too_close_to_tell": 1}, "mean_difference": 0.283, "mean_absolute_difference_as_percent_of_the_mean_size": 2.6, "mean_absolute_difference_in_changes_between_members_as_percent_of_their_mean_size": 33.3}, "B2GP-PLYP-D3(BJ) against ωB97M-V": {"on_each_member's_sign": {"agree": 3, "disagree": 0}, "on_each_pair's_order": {"agree": 2, "disagree": 0, "too_close_to_tell": 1}, "mean_difference": 0.127, "mean_absolute_difference_as_percent_of_the_mean_size": 1.2, "mean_absolute_difference_in_changes_between_members_as_percent_of_their_mean_size": 9.1}, "CCSD(T) against ωB97M-V": {"on_each_member's_sign": {"agree": 3, "disagree": 0}, "on_each_pair's_order": {"agree": 2, "disagree": 0, "too_close_to_tell": 1}, "mean_difference": 0.11, "mean_absolute_difference_as_percent_of_the_mean_size": 1.0, "mean_absolute_difference_in_changes_between_members_as_percent_of_their_mean_size": 8.1}}}, {"quantity": "the threshold at 0 K of dissociative attachment, with the electron on what remains, in eV", "methods_and_checks": ["A threshold is the least energy that an electron has to bring for the parts at rest, with no barrier or resonance calculated, and a negative one means that the step gives out energy. Single points in PySCF, in a triple-zeta basis with diffuse functions (quadruple zeta for CCSD(T)), on ωB97X-D3(BJ) structures, with a shared spin–orbit shift and, unless the value is vertical, zero-point energy. A member may never have been made. Each ion has the lowest form that any start reached. Other isomers weren't searched for, and may lie lower. Thresholds of attachment aren't checked against measurements."], "members": [{"member": "e⁻ + SiFI → SiF⁻ + I", "ωB97M-V": 2.33, "PBE0-D3(BJ)": 2.17, "r²SCAN-D4": 2.11, "B2GP-PLYP-D3(BJ)": 2.29, "CCSD(T)": 2.19}, {"member": "e⁻ + SiFClI → SiFCl⁻ + I", "ωB97M-V": 0.4, "PBE0-D3(BJ)": 0.62, "r²SCAN-D4": 0.68, "B2GP-PLYP-D3(BJ)": 0.59, "CCSD(T)": 0.46}, {"member": "e⁻ + SiFCl2I → SiFCl2⁻ + I", "ωB97M-V": 0.27, "PBE0-D3(BJ)": 0.48, "r²SCAN-D4": 0.52, "B2GP-PLYP-D3(BJ)": 0.45, "CCSD(T)": 0.38}], "agreement": {"margin": 0.05, "all methods": {"on_each_member's_sign": {"agree": 3, "disagree": 0}, "on_each_pair's_order": {"agree": 3, "disagree": 0}}, "PBE0-D3(BJ) against ωB97M-V": {"on_each_member's_sign": {"agree": 3, "disagree": 0}, "on_each_pair's_order": {"agree": 3, "disagree": 0}, "mean_difference": 0.09, "mean_absolute_difference_as_percent_of_the_mean_size": 19.7, "mean_absolute_difference_in_changes_between_members_as_percent_of_their_mean_size": 18.4}, "r²SCAN-D4 against ωB97M-V": {"on_each_member's_sign": {"agree": 3, "disagree": 0}, "on_each_pair's_order": {"agree": 3, "disagree": 0}, "mean_difference": 0.103, "mean_absolute_difference_as_percent_of_the_mean_size": 25.0, "mean_absolute_difference_in_changes_between_members_as_percent_of_their_mean_size": 24.3}, "B2GP-PLYP-D3(BJ) against ωB97M-V": {"on_each_member's_sign": {"agree": 3, "disagree": 0}, "on_each_pair's_order": {"agree": 3, "disagree": 0}, "mean_difference": 0.11, "mean_absolute_difference_as_percent_of_the_mean_size": 13.7, "mean_absolute_difference_in_changes_between_members_as_percent_of_their_mean_size": 11.2}, "CCSD(T) against ωB97M-V": {"on_each_member's_sign": {"agree": 3, "disagree": 0}, "on_each_pair's_order": {"agree": 3, "disagree": 0}, "mean_difference": 0.01, "mean_absolute_difference_as_percent_of_the_mean_size": 10.3, "mean_absolute_difference_in_changes_between_members_as_percent_of_their_mean_size": 12.1}}}]}